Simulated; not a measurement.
{"formula": "Hf3Cu2Zn9", "space_group": "Immm", "property": "orbital make-up of the electronic states", "method": {"name": "r²SCAN, with Löwdin's projections of the states", "program": "our DFT code", "known_error": "In our tests on 61 crystals, our DFT code and VASP agreed within 0.05 eV on a centre and 1 point on a share nine times in ten, but another choice of orbitals often changes a share by 10 to 60% of itself, and typically moves a centre by 0.1 eV, or by 0.3 for an early metal's d and 0.7 for a metal's p."}, "notes": ["Our DFT code projects the states on free atoms' orbitals, made orthogonal by Löwdin's method, and our own script averages over energy, so counts and shares are approximate.", "A shell's centre is the mean energy of the middle 80% of its filled states, over all its element's atoms, and its marks are the means around their 10% and 90% points. Its count includes its share of the bonds, so a formally empty shell has one too.", "In our tests against measurement (in arXiv:1505.05245 and arXiv:2007.11150), r²SCAN put the d states of Zn and Cd 1.6 to 3.2 eV too high.", "Energies are from the Fermi level, and states are counted down to −12 eV, or −17 for Hf 5d and Zn 3d. A shell may have gaps between its marks, so its centre is a mean and needn't be a level. Weight in a distant band can pull a mark far out, and the centre too.", "Densities of states are of both spins, and are converged to about 5%, except beside narrow peaks and in dips. Those at the Fermi level are averaged over about 0.1 eV, so beside a steep edge they take in its tail.", "These states are calculated without spin–orbit coupling, which would split Hf 5d."], "caution": "Some of these results are doubtful; see the notes after them.", "structure": {"cell": {"a": 4.142, "b": 8.855, "c": 11.553}, "sites": [["Hf", "2a", 0, 0, 0], ["Hf", "4i", 0, 0, 0.2885], ["Cu", "4h", 0, 0.1569, 0.5], ["Zn", "2d", 0.5, 0, 0.5], ["Zn", "8l", 0, 0.2814, 0.14], ["Zn", "8l", 0, 0.3635, 0.3549]], "relaxed_in": "r²SCAN", "starting_structure": "a calculated one from the Alexandria database"}, "values": {"filled_shells": {"Hf 5d": {"electrons_per_atom": 3.7, "centre_eV": -2.12, "lower_mark_eV": -6.4, "upper_mark_eV": -0.3}, "Cu 3d": {"electrons_per_atom": 9.8, "centre_eV": -3.41, "lower_mark_eV": -4.3, "upper_mark_eV": -2.5}, "Zn 3d": {"electrons_per_atom": 9.9, "centre_eV": -7.52, "lower_mark_eV": -8.1, "upper_mark_eV": -6.9}}, "states_at_the_fermi_level_per_eV_per_atom": 0.41, "mean_states_per_eV_per_atom_in_ranges_from_the_fermi_level": {"−1.5 to 0 eV": 0.51, "−0.3 to 0 eV": 0.44, "0 to 0.3 eV": 0.37, "0 to 1.5 eV": 0.35}, "shares_at_the_fermi_level_percent": {"Hf 5d": 54, "Cu 3d": 3, "Zn 3d": 2, "the rest": 41}, "states_at_the_fermi_level_per_eV_per_atom_of_its_element": {"Hf 5d": 1.04, "Cu 3d": 0.082, "Zn 3d": 0.014}}, "ground_state": {"method": "r²SCAN", "program": "our DFT code", "energy_above_hull_meV_per_atom": 30, "magnetic_order": "none"}, "notes_on_the_results": {"notes": ["Within 1.5 eV of the Fermi level the density of states, per eV and atom and averaged over about 0.1 eV, is highest (0.58) at −0.70 eV. Within 1.5 eV of the Fermi level it is lowest (0.27) at +1.05 eV.", "The rest of the states lies in shells that aren't named, such as most elements' outer s, or in no orbital, as between the atoms. At the Fermi level it is so large that the named shells are a poor description. Most metals' empty p shells aren't projected on, so their neighbours' counts and shares take in part of that weight."]}, "run_times": {"this_property": ["Our DFT code, r²SCAN single point with density of states (14 atoms, 10×10×10 k-mesh, 18×18×18 k-mesh for the density of states): 5.8 min on 16 vCPUs (Intel Xeon)."]}}